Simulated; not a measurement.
{"formula": "BiOCl", "space_group": "P4/nmm", "property": "an insulator's optical gap, which is its quasiparticle gap less the exciton's binding", "method": {"name": "G₀W₀ with the Bethe–Salpeter equation, starting from the crystal as relaxed in r²SCAN+rVV10", "program": "dft", "as_run": ["Optical gap by G₀W₀ and the Bethe–Salpeter equation, in the DFT code, from r²SCAN's states on its structure from r²SCAN+rVV10. Spin–orbit coupling, phonons and the ions' screening are left out."], "by_quantity": ["optical gap: G₀W₀ and the Bethe–Salpeter equation, for the lowest exciton, which may be dark or indirect; estimated for the indirect exciton, with the direct one at 4.11 eV"], "in_general": "The lowest singlet exciton's binding energy is taken off G₀W₀'s gap from r²SCAN, which copper can make 1 eV too low. Spin–orbit coupling, phonons and the ions' screening are left out. The result missed 45 measured optical gaps above 3 eV by 0.4 eV on average, against HSE06's 0.8. It was 0.3 eV too high in d⁰ and f⁰ oxides under 5 eV, probably partly because our basis is incomplete, and averaged 0.3 too low above 5 eV. The DFT code calculates the quasiparticle levels and solves the equation. Our own scripts extrapolate both in k-points and basis, subtract the binding from the gap, and use the Wannier–Mott formula for an exciton that is too wide.", "caveats": ["No parameter was fitted to measurement, but r²SCAN is G₀W₀'s usual start here because it came nearest to measured gaps in tests, which may have included this crystal."]}, "notes": ["Optical gap by G₀W₀ and the Bethe–Salpeter equation, in the DFT code, from r²SCAN's states on its structure from r²SCAN+rVV10. Spin–orbit coupling, phonons and the ions' screening are left out."], "values": {"optical_gap_by_G₀W₀_and_the_Bethe–Salpeter_equation_in_eV": "3.78 (estimated for the indirect exciton, with the direct one at 4.11 eV)", "energy_of_the_lowest_direct_exciton_by_G₀W₀_and_the_Bethe–Salpeter_equation_in_eV": 4.11, "excess_of_the_least_direct_gap_over_the_band_gap_by_G₀W₀_before_the_exciton_in_eV": 0.33, "binding_energy_of_the_exciton_that_the_optical_gap_counts_in_eV": 0.25, "band_gap_by_G₀W₀_before_the_exciton_in_eV": 4.03, "is_found_to_have_a_dark_or_weak_lowest_exciton_with_no_bright_line_within_0.4_eV_(counted_as_no_if_its_brightness_isn't_calculated)": false}, "structure": {"origin_choice": 2, "cell": {"a": 3.887, "c": 7.377}, "sites": [["Bi", "2c", 0.25, 0.25, 0.17], ["O", "2a", 0.75, 0.25, 0], ["Cl", "2c", 0.25, 0.25, 0.6492]], "relaxed_in": "r²SCAN+rVV10", "starting_structure": "a measured one from the Crystallography Open Database"}, "notes_on_the_results": {"notes": ["Band gap by G₀W₀: 4.03 eV, indirect, from a point near k = (0.39, 0, 0.5) to Z. The least direct gap is 4.36 eV, at Z. Here k is in the reciprocal axes of the conventional cell.", "On r²SCAN's bands, all moved by one shift, the equation binds the lowest singlet exciton by 0.22 eV below the least direct gap, with an electronic permittivity of 5.05 in the random-phase approximation, after numerical corrections to the 0.13 and 0.21 eV that meshes of 216 and 512 k-points give. On G₀W₀'s own levels, by a run on a coarse mesh, that becomes 0.25 eV.", "The lowest singlet is bright.", "Optical gap: 3.78 eV, with a numerical error of about 0.15 eV. That is an estimate of the indirect exciton's energy. Only the direct exciton is calculated, which lies at 4.11 eV, and the indirect one is taken to be bound as strongly. Light makes an indirect exciton only with a phonon, so absorption begins weakly.", "Spin–orbit coupling narrows r²SCAN's gap by 0.34 eV, which isn't included."], "on_the_method": {"caveats": ["Optical gap: 3.78 eV, with a numerical error of about 0.15 eV. That is an estimate of the indirect exciton's energy."], "uncertainty_of_the_calculation": {"optical gap": "0.15 eV"}}}, "run_times": {"this_calculation": ["G₀W₀@r²SCAN quasiparticle energies with their ground state, 5 runs (6 atoms): from 8 s (4 k-points, 281 bands, 100 eV screening cutoff) to 2.4 min (64 k-points, 281 bands, 100 eV screening cutoff) on 4 vCPUs, summing to 5.3 min.", "G₀W₀@r²SCAN quasiparticle energies with their ground state (6 atoms, 4 k-points, 2,060 bands, 400 eV screening cutoff): 2.9 min on 16 vCPUs (AMD EPYC).", "r²SCAN+rVV10 single point with band energies (6 atoms, 72 k-points, bands at 11 k-points): 4 s on 4 vCPUs (AMD EPYC).", "r²SCAN single point, 2 runs (6 atoms): 2 s (72 k-points) and 4 s (384 k-points) on 4 vCPUs (AMD EPYC).", "r²SCAN single point with band energies, 8 runs (6 atoms): from 2 s (72 k-points, bands at 10 k-points) to 5 s (384 k-points, bands at 53 k-points) on 4 vCPUs, summing to 26 s.", "r²SCAN DFPT permittivity and Born charges with their ground state (6 atoms, 100 k-points, 400-point k-mesh for the field's response in a reduced basis, 864-point k-mesh for the sum of the electric susceptibility): 40 s on 4 vCPUs (AMD EPYC).", "BSE@r²SCAN singlet and triplet excitons with their ground state and RPA screening, 5 runs (6 atoms): from 15 s (75 k-points, 7 valence and 2 conduction bands, 89 empty bands in the screening, 50 eV screening cutoff) to 3.8 min (512 k-points, 7 valence and 2 conduction bands, 89 empty bands in the screening, 50 eV screening cutoff) on 16 vCPUs, summing to 7.4 min.", "BSE@G₀W₀@r²SCAN singlet exciton with its quasiparticle energies and ground state (6 atoms, 216 k-points, 7 valence and 2 conduction bands, 253 empty bands in the screening, 100 eV screening cutoff): 7.5 min on 16 vCPUs (Intel Xeon).", "r²SCAN+SOC single point with band energies (6 atoms, 72 k-points, with a search for the band edges over many further k-points): 16 s on 16 vCPUs (AMD EPYC).", "Together these used 5.3 vCPU-hours."]}}